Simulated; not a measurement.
{"conductor": "PtAl2 (fluorite)", "space_group": "Fm-3m (225)", "shape": "a free-standing wire along [110]", "atoms_in_the_bare_cut's_repeat": "Al7Pt4", "nominal_diameter_nm_at_r²SCAN's_lattice": 0.76, "series": ["The wires of PtAl2 (fluorite) along [110]", "Conductors' bare wires of about 0.8 nm in diameter"], "about": "The ballistic conductance counts the channels that are open along the current, with the atoms at rest. It's the most that this perfect periodic structure could pass, with ideal contacts, and isn't a resistivity: a real line conducts far less once it's longer than a mean free path, and roughness can scatter its surface's states most.", "method": "Plane-wave PAW DFT in VASP, in r²SCAN, PBEsol, RPBE and PBEsol+SOC, at 450 eV, with the datasets Al and Pt, about 11 Å of vacuum and no dipole correction. The structure is r²SCAN's, and in PBEsol and RPBE it's scaled evenly to that method's own bulk volume, without being relaxed again. PBEsol+SOC adds spin–orbit coupling to PBEsol's converged potential, without further self-consistency. The self-consistent run, which gives the work function, has a Gaussian smearing of 0.06 eV, and k-points that span 60 Å or more. In its fixed potential we took the bands and their slopes at 61 k-points in r²SCAN, on a mesh that is 4 times as fine near the Fermi level. Our own script then continued each level linearly across its cell of that mesh, found the chemical potential at 300 K, and averaged the number of open channels over the electrons' energies. The bulk's values are calculated likewise, along the same direction. The nominal diameter and cross-section are those of a cylinder that holds the conductor's atoms at the bulk's mean volume for an atom. The excess energy is at 0 K, over as much of the bulk crystal as its atoms make, with the rest as Pt metal. That is a lower bound, as the conductor may form a richer compound before it can stand beside that element. 1 fΩ m² is 10⁻¹⁵ Ω m², and one quantum is 77.5 µS.", "structure_found_by": "Of the round cuts of about this diameter through the crystal, we took the one that breaks the fewest bonds for its girth and keeps near the formula, by a count of bonds and not by DFT. It keeps r²SCAN's bulk lattice along its axis, in the shortest repeat. PBEsol relaxed all its atoms, both as cut and from a shaken start with no symmetry. The shaken one ended no lower, to within 5 meV, so r²SCAN then relaxed the other. Longer repeats and other packings weren't searched, so it needn't be the lowest form, and a real wire might reconstruct or break up. r²SCAN's relaxation has 0.1 eV of smearing, and k-points that span 80 Å or more. With those it also tried a start with parallel moments and one with mixed signs. No moment of 0.1 μB stayed that lowers the cell by 3 meV. r²SCAN's final run at that structure had no spin and a conductance along [110] of 0.601 per fΩ m². Another start ended 5 meV lower, with a largest moment of 0.03 μB and a conductance along [110] of 0.522 per fΩ m². On k-points that span 150 Å, a new start gained 3.3 meV at best. We then relaxed it once more, from that other start, with those k-points and the final run's smearing, and with each stage taking the last one's density. It then lay 4 meV below the first of those two states. The results are all at this last structure, where the other methods have no spin, unless a start from r²SCAN's moments, scaled up, ended over 3 meV lower, and a gain of under 30 meV held on denser k-points (PBEsol+SOC had no such start). Another magnetic order may be lower still.", "tests": "Our sums gave free electrons' exact conductance within 1% in one, two and three dimensions, but they can miscount at a node or a small gap, usually upwards, unless the mesh there is very fine. Several metals' bulk conductances are within about 1% of those that a second code, our DFT code, gave by another method, and CoSi's and CuAl2's within 3%. A finer mesh moved most tested bulks' by at most about 1%. In six wires, of Cu, Ru, Mo, NiAl, CoSi and NbAs, a cutoff of 600 eV, 5 Å more vacuum or denser k-points in the self-consistent run moved r²SCAN's conductance by at most 1.3%, its excess energy by 0.2% and its work function by 0.09 eV (2%). Two other settings matter more. ", "lab_check": "The conductance hasn't been checked against measurements. The work functions missed our check, on 24 clean faces of ten elements, in films of 1.5 nm or more, against Derry, Kern and Worth's recommended values (as arXiv:1902.07811 quotes them). On average r²SCAN's were 0.28 eV (5.9%) off, PBEsol's 0.20 eV (4.2%) and RPBE's 0.41 eV (8.7%), mostly too low, where our mark was 5%. Their changes between faces were 38 to 43% off, against a mark of 35%, though about 89% had the right sign.", "doubts": ["Some of these results are doubtful; see the notes after them."], "results": {"r²SCAN": {"ballistic_conductance_along": {"[110]": {"in_quanta_of_2e2_over_h": 3.0, "per_area_of_the_cross_section_per_fOhm_m2": 0.516, "the_bulk's_per_fOhm_m2": 0.89, "over_the_bulk's": 0.579, "quanta_with_the_chemical_potential_shifted_by_eV": {"-0.2": 1.9, "-0.1": 1.93, "+0.1": 4.07, "+0.2": 3.39}, "percent_in_the_up_spin": 65, "conductivity_over_the_bulk's_if_all_states_had_one_lifetime": 0.299}}, "density_of_states_at_the_chemical_potential_per_eV_and_atom_of_the_conductor": 0.696, "the_bulk's_density_of_states": 0.376, "work_function_eV": 4.27, "excess_energy_eV_per_atom": 0.793, "excess_energy_per_nominal_surface_J_m2": 1.41, "moments_in_the_atoms'_spheres_muB": {"least": 0.01, "most": 0.03, "sum": 0.19}}, "PBEsol": {"lengths_scaled_by": 0.9993, "ballistic_conductance_along": {"[110]": {"in_quanta_of_2e2_over_h": 3.44, "per_area_of_the_cross_section_per_fOhm_m2": 0.591, "the_bulk's_per_fOhm_m2": 0.89, "over_the_bulk's": 0.665, "quanta_with_the_chemical_potential_shifted_by_eV": {"-0.2": 1.94, "-0.1": 1.57, "+0.1": 4.24, "+0.2": 3.49}, "conductivity_over_the_bulk's_if_all_states_had_one_lifetime": 0.29}}, "density_of_states_at_the_chemical_potential_per_eV_and_atom_of_the_conductor": 1.05, "the_bulk's_density_of_states": 0.392, "work_function_eV": 4.28, "excess_energy_eV_per_atom": 0.818, "excess_energy_per_nominal_surface_J_m2": 1.45}, "RPBE": {"lengths_scaled_by": 1.0129, "ballistic_conductance_along": {"[110]": {"in_quanta_of_2e2_over_h": 3.72, "per_area_of_the_cross_section_per_fOhm_m2": 0.623, "the_bulk's_per_fOhm_m2": 0.865, "over_the_bulk's": 0.72, "quanta_with_the_chemical_potential_shifted_by_eV": {"-0.2": 1.81, "-0.1": 1.46, "+0.1": 4.67, "+0.2": 3.6}, "conductivity_over_the_bulk's_if_all_states_had_one_lifetime": 0.34}}, "density_of_states_at_the_chemical_potential_per_eV_and_atom_of_the_conductor": 0.99, "the_bulk's_density_of_states": 0.403, "work_function_eV": 4.12, "excess_energy_eV_per_atom": 0.632, "excess_energy_per_nominal_surface_J_m2": 1.09}, "PBEsol+SOC": {"lengths_scaled_by": 0.9993, "ballistic_conductance_along": {"[110]": {"in_quanta_of_2e2_over_h": 3.07, "per_area_of_the_cross_section_per_fOhm_m2": 0.529, "the_bulk's_per_fOhm_m2": 0.857, "over_the_bulk's": 0.617, "quanta_with_the_chemical_potential_shifted_by_eV": {"-0.2": 1.47, "-0.1": 2.01, "+0.1": 4.04, "+0.2": 2.77}, "conductivity_over_the_bulk's_if_all_states_had_one_lifetime": 0.291}}, "density_of_states_at_the_chemical_potential_per_eV_and_atom_of_the_conductor": 0.988, "the_bulk's_density_of_states": 0.395}}, "agreement_on_the_conductance_per_area": {"[110]": {"range_across_methods_as_percent_of_their_mean": 19, "it_is": "below the bulk's in every method"}}, "inside_the_wire": {"about": "In r²SCAN. The shares of the conductance along [110] weigh each state by its projections on the atoms' spheres, which favour d orbitals.", "a_bond_joins_atoms_of_the_ideal_cut_within_A": 3.07, "percent_of_the_bulk's_bonds_lost": 33, "mean_change_in_a_bond's_length_percent": -3.2, "widest_distance_across_between_nuclei_A": 7.1, "percent_of_atoms_that_lost_a_bond": 91, "percent_of_the_conductance_on_those": 96}, "structure_in_r²SCAN": {"repeat_A": [[4.172, 0.0, 0.0]], "currents'_directions": {"[110]": [1.0, 0.0, 0.0]}, "atoms_A": [["Al", 0.0, 5.614, 8.835], ["Al", 0.0, 3.174, 7.115], ["Pt", 0.0, 3.27, 9.604], ["Pt", 0.0, 5.551, 6.37], ["Al", 2.086, 4.511, 10.348], ["Al", 2.086, 6.669, 7.292], ["Pt", 2.086, 6.883, 9.733], ["Al", 2.086, 2.19, 8.776], ["Al", 2.086, 4.409, 5.631], ["Pt", 2.086, 2.106, 6.362], ["Al", 0.0, 7.873, 10.435]]}, "notes_on_the_results": {"doubts": ["It has moments in r²SCAN, unlike the bulk in these runs. r²SCAN tends to overestimate a metal's moments, so they may be too large or spurious.", "Only r²SCAN's values are of a state with spin, as the other methods' final runs have none, which is part of their spread.", "In r²SCAN two starts ended in different states of the spins, and this is the lowest that we found.", "In PBEsol and RPBE the conductance changes by over half within 0.1 eV of the chemical potential, so a small error in the levels would move it much."]}, "run_times": ["r²SCAN relaxation of a bulk crystal, in VASP, 4 runs (1 to 3 atoms): 14 to 54 s each on 16 vCPUs (AMD EPYC, Intel Xeon).", "r²SCAN bands of a bulk crystal, in VASP (3 atoms): 103 s on 32 vCPUs (Intel Xeon).", "PBEsol relaxation of a bulk crystal, in VASP, 4 runs (1 to 3 atoms): 8 to 24 s each on 16 vCPUs (AMD EPYC, Intel Xeon).", "PBEsol bands of a bulk crystal, in VASP (3 atoms): 41 s on 32 vCPUs (AMD EPYC).", "RPBE relaxation of a bulk crystal, in VASP, 4 runs (1 to 3 atoms): 6 to 22 s each on 16 vCPUs (AMD EPYC, Intel Xeon).", "RPBE bands of a bulk crystal, in VASP (3 atoms): 67 s on 32 vCPUs (AMD EPYC).", "PBEsol bands with spin–orbit coupling of a bulk crystal, in VASP (3 atoms): 295 s on 32 vCPUs (Intel Xeon).", "PBEsol relaxation of a wire, in VASP, 2 runs (11 atoms): 68 to 143 s each on 32 vCPUs (AMD EPYC).", "r²SCAN relaxation of a wire, in VASP (11 atoms): 251 s on 32 vCPUs (Intel Xeon).", "r²SCAN single point of a wire, in VASP, 8 runs (11 atoms): 72 to 581 s each on 32 vCPUs (AMD EPYC, Intel Xeon).", "r²SCAN bands of a wire, in VASP, 2 runs (11 atoms): 522 to 916 s each on 32 vCPUs (Intel Xeon).", "r²SCAN single point of a bulk crystal, in VASP, 2 runs (1 to 3 atoms): 14 to 123 s each on 16 vCPUs (AMD EPYC, Intel Xeon).", "PBEsol bands of a wire, in VASP, 2 runs (11 atoms): 210 to 241 s each on 32 vCPUs (AMD EPYC).", "PBEsol single point of a bulk crystal, in VASP, 2 runs (1 to 3 atoms): 10 to 43 s each on 16 vCPUs (AMD EPYC, Intel Xeon).", "RPBE bands of a wire, in VASP, 2 runs (11 atoms): 173 to 279 s each on 32 vCPUs (AMD EPYC, Intel Xeon).", "RPBE single point of a bulk crystal, in VASP, 2 runs (1 to 3 atoms): 28 to 90 s each on 16 vCPUs (AMD EPYC).", "PBEsol bands with spin–orbit coupling of a wire, in VASP, 2 runs (11 atoms): 707 to 774 s each on 32 vCPUs (AMD EPYC).", "r²SCAN relaxation and then bands of a wire, in VASP (11 atoms): 1,481 s on 32 vCPUs (AMD EPYC).", "PBEsol single point of a wire, in VASP (11 atoms): 140 s on 32 vCPUs (AMD EPYC).", "RPBE single point of a wire, in VASP (11 atoms): 74 s on 32 vCPUs (Intel Xeon)."]}